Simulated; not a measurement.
{"formula": "CdGa4As4Se", "space_group": "R3m", "property": "Seebeck coefficient against doping and temperature", "of": {"carriers": "holes"}, "method": {"name": "Boltzmann equation at a constant relaxation time, on HSE06's bands with spin–orbit coupling, as our own script fitted them to its levels and r²SCAN's", "program": "The DFT code and BoltzTraP2 26.3.1", "known_error": "In our tests on 16 doped crystals with gaps under 1 eV in r²SCAN, it missed 66 measured coefficients by 20 μV/K in the median, and nine in ten by under 70. Our checks add no k-points between the lines that a note describes, so a value can occasionally be off by several times what they show, above all where many bands cross near an edge, as in a supercell."}, "notes": ["Each mass is that of one parabolic band with as many holes and the same conductivity or Seebeck coefficient.", "The values without an axis are for grains of all orientations side by side.", "While one sign of carrier conducts, the coefficient depends on how the relaxation time changes with energy, and not on its length. The second set of values has scattering in proportion to the density of states, which in doped crystals missed measurements by more, nearly always falling short, and sometimes had the wrong sign.", "Doping only moves the Fermi level in the static crystal's bands, which is crude at 10²¹ per cm³. Phonon drag and polarons are left out, and whether the crystal can be so doped or so heated isn't calculated."], "structure": {"cell": {"a": 4.042, "c": 50.452}, "sites": [["Cd", "3a", 0, 0, 0], ["Ga", "3a", 0, 0, 0.1964], ["Ga", "3a", 0, 0, 0.4004], ["Ga", "3a", 0, 0, 0.5941], ["Ga", "3a", 0, 0, 0.7984], ["As", "3a", 0, 0, 0.0513], ["As", "3a", 0, 0, 0.2453], ["As", "3a", 0, 0, 0.4493], ["As", "3a", 0, 0, 0.8473], ["Se", "3a", 0, 0, 0.6422]], "relaxed_in": "r²SCAN", "starting_structure": "a calculated one from the Materials Project"}, "values": {"net_doping_per_cm3": [1e+18, 1e+19, 1e+20, 1e+21], "seebeck_coefficient_microvolt_per_K": {"300 K": [373, 196, 83, 39], "600 K": [508, 316, 158, 74], "900 K": [591, 398, 223, 104]}, "seebeck_coefficient_with_scattering_by_density_of_states_microvolt_per_K": {"300 K": [281, 107, 33, 18], "600 K": [406, 215, 76, 32], "900 K": [419, 289, 124, 47]}, "seebeck_coefficient_by_axis_microvolt_per_K": {"a": {"300 K": [370, 192, 77, 36], "600 K": [500, 308, 150, 69], "900 K": [580, 388, 213, 100]}, "c": {"300 K": [432, 261, 124, 49], "600 K": [586, 391, 211, 90], "900 K": [655, 465, 276, 117]}}, "conductivity_over_relaxation_time_1e18_per_ohm_m_s": {"300 K": [0.074, 0.64, 4.2, 33], "600 K": [0.049, 0.47, 3.9, 33], "900 K": [0.041, 0.4, 3.7, 32]}, "conductivity_over_relaxation_time_by_axis_1e18_per_ohm_m_s": {"a": {"300 K": [0.1, 0.91, 5.5, 38], "600 K": [0.067, 0.64, 5.1, 37], "900 K": [0.053, 0.52, 4.7, 37]}, "c": {"300 K": [0.012, 0.11, 1.5, 23], "600 K": [0.014, 0.14, 1.6, 23], "900 K": [0.017, 0.17, 1.8, 23]}}, "undoped_seebeck_coefficient_microvolt_per_K": {"600 K": -689, "900 K": -474}, "undoped_seebeck_coefficient_with_scattering_by_density_of_states_microvolt_per_K": {"600 K": -874, "900 K": -577}, "undoped_seebeck_coefficient_by_axis_microvolt_per_K": {"a": {"600 K": -622, "900 K": -441}, "c": {"600 K": -858, "900 K": -559}}, "undoped_conductivity_over_relaxation_time_1e18_per_ohm_m_s": {"600 K": 0.0001, "900 K": 0.0058}, "undoped_conductivity_over_relaxation_time_by_axis_1e18_per_ohm_m_s": {"a": {"600 K": 0.00011, "900 K": 0.0062}, "c": {"600 K": 8.9e-05, "900 K": 0.0049}}, "undoped_carriers_of_each_sign_per_cm3": {"600 K": 250000000000000.0, "900 K": 1.6e+16}, "fermi_level_below_the_valence_band_top_eV": {"300 K": [-0.05, 0.02, 0.13, 0.41], "600 K": [-0.17, -0.05, 0.1, 0.4], "900 K": [-0.32, -0.14, 0.06, 0.38]}, "conductivity_mass_in_electron_masses": {"300 K": [0.38, 0.44, 0.67, 0.86], "600 K": [0.57, 0.59, 0.72, 0.86], "900 K": [0.69, 0.7, 0.76, 0.87]}, "seebeck_mass_in_electron_masses": {"300 K": [0.39, 0.43, 0.62, 1.3], "600 K": [0.56, 0.58, 0.71, 1.3], "900 K": [0.73, 0.74, 0.84, 1.3]}, "highest_power_factor_over_relaxation_time_1e10_W_per_m_K2_s": {"300 K": 5.0, "600 K": 18, "900 K": 35}, "doping_at_that_power_factor_per_cm3": {"300 K": 1e+21, "600 K": 1e+21, "900 K": 1e+21}, "seebeck_coefficient_at_that_power_factor_microvolt_per_K": {"300 K": 39, "600 K": 74, "900 K": 104}, "with_a_coefficient_of_at_least_100_microvolt_per_K": {"highest_power_factor_over_relaxation_time_1e10_W_per_m_K2_s": {"300 K": 2.9, "600 K": 14}, "doping_at_that_power_factor_per_cm3": {"300 K": 6e+19, "600 K": 4e+20}, "seebeck_coefficient_at_that_power_factor_microvolt_per_K": {"300 K": 101, "600 K": 101}}, "gap_of_these_bands_eV": 1.04}, "ground_state": {"method": "r²SCAN", "program": "dft", "energy_above_hull_meV_per_atom": 24, "magnetic_order": "none"}, "notes_on_the_results": {"notes": ["The bands are r²SCAN's, corrected by a fit to HSE06's own levels at 34 k-points. Near the edges the fit misses a point that is left out of it by about 1 meV, on average.", "The bands have a gap of 1.04 eV, against a gap of 0.64 eV in r²SCAN with spin–orbit coupling.", "The sums count the calculated bands' states within 1.2 eV of the band edges, with BoltzTraP2's limit on the Fermi function's argument (fd._FD_XMAX) set to 60. For the second set, our script finds the mean squared velocity at each energy in bins of 0.005 meV, on up to eight randomly shifted k-meshes.", "BoltzTraP2 interpolated the bands from 754 k-points that symmetry leaves distinct, and misses further points near the edges by about 1 meV. The crystal's lattice planes lie up to 16.8 Å apart, so each k-point near a band edge was put on a line of 16 across the zone, at right angles to those planes. As a check, the sums were repeated with lines of half as many, and with a Fourier series that is smoother from one line to the next, each time with other random shifts. That changes the given tables of Seebeck coefficients and conductivities by 1% or less, with a coefficient's size taken as at least 86 μV/K and at most 500.", "At 900 K and light doping, the undoped crystal's own electrons and holes shrink the second set's values. Those values then hang on the gap.", "The undoped values hang on the gap, and the coefficient above all on the assumption that electrons and holes have the same relaxation time. At 600 and 900 K they hold only for a perfect crystal, since a real one's defects can outnumber so few carriers. At 300 K so few carriers cross the gap that they aren't given.", "The highest power factor is sought among the dopings of 10¹⁷ to 10²¹ per cm³ that give the coefficient the carriers' own sign, and leave the Fermi level within 0.5 eV of the gap. At 300, 600 and 900 K it is still rising at one of those limits. At 300 and 600 K its coefficient is under 100 μV/K in size, so the carriers' own conduction of heat would leave a poor thermoelectric.", "The remaining notes are on the crystal's structure and ground state.", "At its size, the gap in r²SCAN is typically 20 to 40% too narrow, by our tests, and can be under half the real one."]}, "run_times": {"this_property": ["r²SCAN+SOC single point with band energies, 11 runs (10 atoms, 100 k-points): from 21 s (bands at 4 k-points) to 5.5 min (bands at 93 k-points) on 16 vCPUs, summing to 28 min.", "r²SCAN+SOC single point with band energies, 3 runs (10 atoms, 100 k-points): from 14 s (bands at 4 k-points) to 18 s (bands at 12 k-points) on 16 vCPUs (AMD EPYC), summing to 47 s.", "Gaussian-process model of a hybrid's correction to the bands, 3 runs: 1 to 2 s each on 4 vCPUs (Intel Xeon), summing to 4 s.", "HSE06+SOC single point with band energies, 2 runs (10 atoms, 16 k-points, light settings): 4.9 min (bands at 12 k-points) and 7.8 min (bands at 18 k-points) on 16 vCPUs (AMD EPYC).", "BoltzTraP2, band interpolation and Boltzmann transport, 3 runs (10 atoms, 26 bands): from 50 s (754 irreducible k-points) to 54 s (390 irreducible k-points) on 4 vCPUs (AMD EPYC), summing to 2.6 min.", "Together these used 11 vCPU-hours."]}}